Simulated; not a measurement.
{"series": "Loss of CO from M(CO)5(CNMe) as a neutral molecule, in the gas", "what_changes": "the central atom, M", "about": "These values are gathered from the members' own records, and the series may have further members that aren't given here. A pair of members is compared in the methods that have both. The methods disagree on it if two put it in opposite orders, each by more than any stated margin, and it's otherwise too close to tell if one is within that margin. Signs are counted likewise. A percentage is null where the mean size is within the margin. Agreement between methods doesn't show that they're right.", "quantities": [{"quantity": "the reaction's enthalpy at 298 K, in kJ/mol", "methods_and_checks": ["Single points, in Gaussian bases, on PBE0-D3(BJ) structures, with shared vibrational and spin–orbit terms. CCSD(T) is in a triple-zeta basis, with MP2's correction to quadruple zeta. A member may never have been made. The check that follows covers only the members that are marked as within it. On 25 measured binding enthalpies of neutral ligands (mostly CO on transition metals, and amines and ethers on group 13), ωB97M-V is off by a mean of 13 kJ/mol (12%), and misses the marks that were set beforehand."], "members": [{"member": "Cr(CO)5(CNMe)", "note": "It's within the check. The DFT code warned of Cr(CO)5(CNMe) in CCSD(T) (failed full ci check), so that method's value is less sure.", "ωB97M-V": 159.9, "PBE0-D3(BJ)": 182.2, "r²SCAN-D4": 185.1, "ωB97M(2)": 185.0, "CCSD(T)": 173.9}, {"member": "Mo(CO)5(CNMe)", "note": "It's within the check.", "ωB97M-V": 154.0, "PBE0-D3(BJ)": 169.9, "r²SCAN-D4": 170.1, "ωB97M(2)": 165.8, "CCSD(T)": 158.0}, {"member": "W(CO)5(CNMe)", "note": "It's within the check.", "ωB97M-V": 182.4, "PBE0-D3(BJ)": 198.0, "r²SCAN-D4": 198.6, "ωB97M(2)": 193.2, "CCSD(T)": 180.8}], "agreement": {"margin": 4.0, "all methods": {"on_each_member's_sign": {"agree": 3, "disagree": 0}, "on_each_pair's_order": {"agree": 3, "disagree": 0}}, "PBE0-D3(BJ) against ωB97M-V": {"on_each_member's_sign": {"agree": 3, "disagree": 0}, "on_each_pair's_order": {"agree": 3, "disagree": 0}, "mean_difference": 17.9, "mean_absolute_difference_as_percent_of_the_mean_size": 10.8, "mean_absolute_difference_in_changes_between_members_as_percent_of_their_mean_size": 23.6}, "r²SCAN-D4 against ωB97M-V": {"on_each_member's_sign": {"agree": 3, "disagree": 0}, "on_each_pair's_order": {"agree": 3, "disagree": 0}, "mean_difference": 19.2, "mean_absolute_difference_as_percent_of_the_mean_size": 11.6, "mean_absolute_difference_in_changes_between_members_as_percent_of_their_mean_size": 32.0}, "ωB97M(2) against ωB97M-V": {"on_each_member's_sign": {"agree": 3, "disagree": 0}, "on_each_pair's_order": {"agree": 3, "disagree": 0}, "mean_difference": 15.9, "mean_absolute_difference_as_percent_of_the_mean_size": 9.6, "mean_absolute_difference_in_changes_between_members_as_percent_of_their_mean_size": 50.4}, "CCSD(T) against ωB97M-V": {"on_each_member's_sign": {"agree": 3, "disagree": 0}, "on_each_pair's_order": {"agree": 3, "disagree": 0}, "mean_difference": 5.47, "mean_absolute_difference_as_percent_of_the_mean_size": 3.9, "mean_absolute_difference_in_changes_between_members_as_percent_of_their_mean_size": 54.9}}}, {"quantity": "the length of the bond that breaks, in Å", "methods_and_checks": ["Relaxed in PBE0-D3(BJ), in the DFT code. On 33 measured gas-phase bond lengths, PBE0-D3(BJ) is off by a mean of 0.009 Å (0.5%), and passes the marks that were set beforehand."], "members": [{"member": "Cr(CO)5(CNMe)", "PBE0-D3(BJ)": 1.884}, {"member": "Mo(CO)5(CNMe)", "PBE0-D3(BJ)": 2.044}, {"member": "W(CO)5(CNMe)", "PBE0-D3(BJ)": 2.041}]}]}